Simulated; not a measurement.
{"material": "amorphous As₃₂Ge₁₈S₅₀", "nominal_atomic_percent": {"As": 32.0, "Ge": 18.0, "S": 50.0}, "how_its_cells_were_made": "A learned potential (a NEP) cooled 6 melts of about 100 atoms (starting temperature 1200 K) at 0.7 K/ps, under 0.3 GPa, and another, PET-MAD, annealed them. VASP, in r²SCAN+rVV10 without spin, then relaxed each glass's atoms and volume at 0 K. The melts were cooled under a load, which was chosen to bring six trial glasses near their measured densities. So fast a quench leaves more disorder than a real glass has, and the composition may really crystallise or unmix.", "cells": 6, "density": {"method": "The volume that VASP's r²SCAN+rVV10 gave after the learned potential's quench.", "known_error": "It was about 4% under the measured density in 32 chalcogenide glasses and films.", "g_per_cm3": 3.32}, "thermal_conductivity": {"method": "Calculated by the harmonic theory of Allen and Feldman, in r²SCAN+rVV10 without spin, by our plane-wave PAW DFT code. That relaxed each cell's atoms again at its volume, to 0.003 eV/Å, and found its force constants by perturbation theory, at 300 eV and Γ. They were interpolated to 4×4×4 wavevectors, with the long-ranged forces of the Born charges. Those forces are left out in cells 1 and 6, where the filled and empty levels at that k-point, which may be a defect's, lie within 0.5 eV, and the levels there are smeared by 0.05 eV. A mode's diffusivity sums its couplings to the others by the heat flux, and we gave that sum's delta function a Gaussian's standard deviation of 0.57 to 0.58 meV, which is four spacings of the lower half of the modes. The modes have Bose–Einstein statistics, and the structure is frozen at every temperature. Anharmonicity, the long free paths of sound waves, any electrons' heat and a film's interfaces are left out.", "known_error": "It usually reads low, and it failed its check on changes. For about 35 chalcogenide glasses and films at room temperature, it gave a median of about 0.75 of the measured value, and 0.6 to 1.15 for eight in ten. Most bulk selenides read about 0.7, as did Ge₂Sb₂Te₅, the best-measured film, while one laboratory's films and two Te-rich glasses mostly read high. It followed the changes among bulk Ge–Ga–Se glasses, but among like tellurides it did worse than assuming none. Other temperatures are unchecked, and many such glasses soften or crystallise below 600 K.", "numerical_tests": "In tests on about ten chalcogenide cells, another k-point moved the value at 300 K by up to 4%, and the recommended 500 eV by about 1% at most. Leaving out the Born charges' forces lowered it by 2 to 6%. VASP's force constants, with our own sum, gave 7% more in one cell. Twice the atoms moved GeSe₂'s by −1 ± 3%.", "at_300_k_w_per_m_k": 0.183, "its_standard_error_over_the_cells": 0.008, "by_cell_at_300_k_w_per_m_k": {"1": 0.153, "2": 0.181, "3": 0.18, "4": 0.185, "5": 0.213, "6": 0.183}, "thermal_diffusivity_at_300_k_mm2_per_s": 0.13, "by_temperature_w_per_m_k": {"100 K": 0.152, "150 K": 0.168, "200 K": 0.175, "250 K": 0.18, "300 K": 0.183, "400 K": 0.185, "500 K": 0.187, "600 K": 0.188}}, "minimum_thermal_conductivity": {"method": "Cahill and Pohl's formula, for comparison, with the speeds of sound from Voigt's averages of VASP's r²SCAN+rVV10 elastic constants. For those a learned potential proposed how the ions follow a strain.", "known_error": "It reads high. For about 35 chalcogenides, the value at 300 K was a median 1.3 times the measured one, and 1.1 to 2.1 for eight in ten. Such cells' Young's moduli average about 14% under the measured ones, so the speeds are probably a little low.", "longitudinal_and_transverse_speeds_km_per_s": [2.73, 1.54], "at_300_k_w_per_m_k": 0.36, "at_high_temperature_w_per_m_k": 0.36}, "thermodynamics": {"method": "Our harmonic sums over the same r²SCAN+rVV10 modes of our DFT code, at constant volume.", "known_error": "They weren't checked against measurements. They leave out anharmonicity, expansion, the glass transition and the configurational entropy.", "heat_capacity_j_per_g_k": {"100 K": 0.258, "150 K": 0.334, "200 K": 0.38, "250 K": 0.407, "300 K": 0.424, "400 K": 0.443, "500 K": 0.452, "600 K": 0.457}, "vibrational_entropy_at_300_k_j_per_k_and_mole_of_atoms": 32.9, "zero_point_energy_mev_per_atom": 38.2}, "vibrations": {"method": "Our sums over the same harmonic r²SCAN+rVV10 modes and Allen–Feldman diffusivities of our DFT code, with the cells pooled. A participation ratio is 1 where all atoms share a mode's energy equally.", "known_error": "They weren't checked against measurements. In four cells of various glasses, VASP's wavenumbers agreed within about 5 cm⁻¹ (root mean square). So small a cell describes the lowest band poorly, and overstates a localised mode's participation ratio.", "columns": ["per cent of the modes", "their mean diffusivity in mm²/s", "per cent of the conductivity at 300 K", "their mean participation ratio at Γ", "per cent of the infrared intensity at Γ, by the Born charges of cells 2, 3, 4 and 5"], "by_wavenumber_per_cm": {"0 to 50": [9.4, 0.394, 31.4, 0.44, 0.4], "50 to 100": [16.5, 0.236, 32.9, 0.46, 1.4], "100 to 150": [17.3, 0.139, 19.8, 0.4, 3.6], "150 to 200": [11.8, 0.064, 6.1, 0.26, 5.8], "200 to 250": [9.1, 0.015, 1.1, 0.09, 2.9], "250 to 300": [4.3, 0.012, 0.4, 0.06, 8.5], "300 to 350": [11.4, 0.036, 2.9, 0.12, 33.3], "350 to 400": [14.2, 0.048, 4.5, 0.17, 33.5], "400 to 450": [5.9, 0.028, 1.0, 0.11, 10.2], "450 to 500": [0.2, 0.001, 0.0, 0.02, 0.5]}}, "dielectric_response": {"method": "Perturbation theory in r²SCAN+rVV10 by our DFT code, on one shifted k-point, with the ions' part from the harmonic modes at Γ. One soft mode can dominate that part in a cell, so these are medians over cells 2, 3, 4 and 5.", "known_error": "These weren't checked against measurements, and defect levels in a quenched cell's gap can inflate them. In 99 chalcogenide cells the electronic constant was a median 6% above that of a method in VASP, and the static one 9%.", "electronic_dielectric_constant": 6.26, "static_dielectric_constant": 8.56, "mean_born_charges_e": {"As": 0.76, "Ge": 2.65, "S": -1.43}}, "run_times": ["r²SCAN+rVV10 relaxation, perturbation theory and Allen–Feldman sums in our DFT code, 2 runs (100 atoms): 643 to 732 s each on 16 vCPUs (AMD EPYC).", "r²SCAN+rVV10 relaxation, perturbation theory with a field and Allen–Feldman sums in our DFT code, 4 runs (100 atoms): 697 to 795 s each on 16 vCPUs (AMD EPYC)."]}